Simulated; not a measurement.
{"conductor": "Ta (bcc)", "boundary": "Σ53 (6-41)[11-2] symmetric tilt boundary", "disorientation_deg": 27.5, "series": ["The resistance of grain boundaries in Ta (bcc): symmetric tilt about [11-2]", "The resistance of the Σ53 (6-41)[11-2] symmetric tilt boundary in cubic conductors"], "method": "Landauer transmission at zero bias between two semi-infinite perfect crystals, from plane-wave PAW DFT in our DFT code, in r²SCAN, PBEsol, LAK (the meta-GGA of Lebeda, Aschebrock and Kümmel) and PBEsol+SOC (with spin–orbit coupling), all on one structure. The junction's potential comes from a slab of 214 atoms, with about 15 Å or more of each crystal, k-points that span 38 Å or more, a Gaussian smearing of 0.1 eV and no search for lower electronic states. Each crystal's potential comes from a bulk run of its own. The plane waves fade out smoothly around 330 eV in r²SCAN, 300 eV in PBEsol, 570 eV in LAK and 300 eV in PBEsol+SOC. The conductance per area, G, is averaged over the electrons' energies at 300 K, with the atoms at rest, and is summed over 224 inequivalent k-points in r²SCAN, which the program refined. With G₁ and G₂ the perfect crystals' ballistic conductances, the specific resistance is 1/G − (1/G₁ + 1/G₂)/2, a formula that takes the arriving electrons' directions to be randomised. 1 fΩ m² is 10⁻¹⁵ Ω m². In r²SCAN, PBEsol, LAK and PBEsol+SOC we left out the program's second self-consistent run, at 300 K and on refined k-points.", "structure_found_by": "The clean boundary is flat, ordered and at 0 K. 2,075 trials on interatomic potentials, ranked by the learned potential PET-MAD, proposed its forms. r²SCAN relaxed the best in a periodic bicrystal, whose boundaries are about 13 Å apart, and this is the lowest that ended soundly, or the simplest that ties with it. It was then set between two perfect crystals at r²SCAN's lattice, which were held at the offset of that bicrystal's grains, and r²SCAN relaxed the 19 Å between them again, in a slab with about 7 Å or more of each.", "tests": "On 15 ordered grain boundaries in 11 conductors, 25 Å of each crystal in the slab changed the resistance by at most 0.5%. Relaxing a region about 10 Å thicker around each of those boundaries changed its resistance by at most 2%. As a second code, SIESTA with TBtrans repeated 200 of our smaller ordered boundaries in PBEsol, on the same structures and by the same formula. Of those, 95 had a guest, and 183 were drawn at random. It gave no result on 2 more. Our DFT code's whole resistance differed from SIESTA's by a median 1.3%, and by at most 20%.", "lab_check": "This method missed its lab check. As a share of what measured polycrystals show for each boundary crossed, which is itself uncertain by up to twofold, the median resistance of clean coincidence boundaries was about 90% in Al, 20% in Cu and 20% in Ni. Against less certain measurements it was about 50% in Au and 80% in Mo. Aluminium's coherent twin resisted 9 times as much as in its one measurement, in each of two programs. Earlier studies by this method missed too, as real boundaries in bulk metals resisted more than the calculated ones.", "doubts": ["Some of these results are doubtful; see the notes after them."], "results": {"r²SCAN": {"specific_resistance_fOhm_m2": 1.11, "conductance_per_fOhm_m2": 0.5903, "perfect_crystal's_ballistic_conductance_per_fOhm_m2": 1.73, "percent_of_channels_reflected": 65.8, "program's_estimate_of_the_k_sum's_error_in_the_conductance_percent": 0.7}, "PBEsol": {"specific_resistance_fOhm_m2": 1.04, "conductance_per_fOhm_m2": 0.6244, "perfect_crystal's_ballistic_conductance_per_fOhm_m2": 1.77, "percent_of_channels_reflected": 64.8, "program's_estimate_of_the_k_sum's_error_in_the_conductance_percent": 0.7}, "LAK": {"specific_resistance_fOhm_m2": 1.21, "conductance_per_fOhm_m2": 0.5488, "perfect_crystal's_ballistic_conductance_per_fOhm_m2": 1.64, "percent_of_channels_reflected": 66.6, "program's_estimate_of_the_k_sum's_error_in_the_conductance_percent": 0.7}, "PBEsol+SOC": {"specific_resistance_fOhm_m2": 1.05, "conductance_per_fOhm_m2": 0.6176, "perfect_crystal's_ballistic_conductance_per_fOhm_m2": 1.76, "percent_of_channels_reflected": 65.0, "program's_estimate_of_the_k_sum's_error_in_the_conductance_percent": 0.7}}, "range_across_methods_as_percent_of_their_mean": 15.9, "resistivity_that_one_such_boundary_across_a_line_every_10_nm_would_add_uOhm_cm": {"r²SCAN": 11.1, "PBEsol": 10.4, "LAK": 12.1, "PBEsol+SOC": 10.5}, "copper_calculated_likewise": {"boundary": "Σ5 (210)[001] symmetric tilt boundary", "specific_resistance_fOhm_m2": {"r²SCAN": 0.142, "PBEsol": 0.14, "LAK": 0.146}, "this_boundary's_over_that": {"r²SCAN": 7.8, "PBEsol": 7.4, "LAK": 8.3}}, "the_boundary": {"about": "In r²SCAN, for the clean boundary in the periodic bicrystal. A bond joins atoms within 3.99 Å. An atom is disturbed if its neighbours lie, as a root mean square, over a tenth of the shortest bond from their places in either grain. The grains are distorted even in their middles, so the bicrystal's two boundaries interact. ", "lattice_constants_A": [3.305, 3.305, 3.305], "energy_J_m2": 1.459, "excess_volume_A3_per_A2": 0.2, "repeat's_area_A2": 79.5, "the_boundary's_plane_is": "a glide plane", "disturbed_atoms_per_nm2": 42.8, "net_bonds_missing_per_nm2": 12.6, "shortest_distances_A": {"bicrystal": {"Ta–Ta": 2.59}, "bulk": {"Ta–Ta": 2.86}}}, "its_electrons": {"method": "r²SCAN", "percent_reflected_at_0.15_eV_below_the_Fermi_level_at_it_and_0.15_eV_above": [67, 66, 66], "least_and_most_Bader_charge_e": {"between_the_crystals": {"Ta": [-0.25, 0.43]}, "in_the_lower_crystal": {"Ta": -0.01}}}, "structure": {"repeat_in_the_plane_A": [[8.0951, 0.0, 0.0], [-1.3492, 9.8222, 0.0]], "lower_crystal": {"fills_the_heights_below_A": 3.542, "vectors_A": [[-8.0951, 0.0, 0.0], [1.3492, -9.8222, 0.0], [2.6984, 0.9266, 0.227]], "atoms_A": [["Ta", 4.389, 1.992, 6.379]]}, "atoms_between_A": [["Ta", 3.047, 0.695, 3.666], ["Ta", 5.753, 1.63, 3.886], ["Ta", 0.355, 2.544, 4.111], ["Ta", 3.048, 3.483, 4.354], ["Ta", 5.747, 4.409, 4.57], ["Ta", 0.354, 5.329, 4.786], ["Ta", 3.031, 6.267, 5.037], ["Ta", 5.707, 7.174, 5.232], ["Ta", 0.339, 8.108, 5.473], ["Ta", 3.035, 9.043, 5.726], ["Ta", 7.1, 0.15, 5.916], ["Ta", 1.73, 1.071, 6.15], ["Ta", 4.418, 2.003, 6.365], ["Ta", 7.127, 2.92, 6.596], ["Ta", 1.71, 3.864, 6.833], ["Ta", 4.387, 4.811, 7.099], ["Ta", 7.098, 5.694, 7.263], ["Ta", 1.697, 6.645, 7.533], ["Ta", 4.346, 7.572, 7.737], ["Ta", -1.035, 8.442, 7.895], ["Ta", 1.66, 9.42, 8.298], ["Ta", 5.742, 0.521, 8.432], ["Ta", 0.489, 1.363, 8.629], ["Ta", 3.254, 2.411, 8.803], ["Ta", 5.859, 3.271, 9.068], ["Ta", 0.368, 4.153, 9.269], ["Ta", 5.652, 5.984, 9.772], ["Ta", 2.884, 5.232, 9.87], ["Ta", 0.242, 6.954, 9.887], ["Ta", 2.976, 8.039, 10.24], ["Ta", 5.788, 8.736, 10.28], ["Ta", 7.29, 1.694, 10.999], ["Ta", 1.971, 2.556, 11.057], ["Ta", 4.553, 0.831, 11.112], ["Ta", 0.331, 9.574, 11.445], ["Ta", 4.723, 3.792, 11.579], ["Ta", -0.537, 4.338, 12.012], ["Ta", 4.138, 6.686, 12.322], ["Ta", 6.781, 6.957, 12.35], ["Ta", 1.381, 7.036, 12.41], ["Ta", 5.621, 9.418, 12.918], ["Ta", 2.243, 4.509, 12.976], ["Ta", 6.098, 2.118, 13.49], ["Ta", 3.402, 2.045, 13.55], ["Ta", 0.76, 1.777, 13.576], ["Ta", 2.847, 9.254, 13.898], ["Ta", 0.002, 8.707, 14.32], ["Ta", 5.048, 4.661, 14.453], ["Ta", -0.171, 5.745, 14.789], ["Ta", 5.341, 7.47, 14.841], ["Ta", 2.567, 6.605, 14.899], ["Ta", 2.409, 3.825, 15.617], ["Ta", -0.406, 3.13, 15.657], ["Ta", 4.955, 2.043, 16.013], ["Ta", 7.595, 0.322, 16.022], ["Ta", 2.272, 1.073, 16.127], ["Ta", 3.735, 9.063, 16.637], ["Ta", 1.131, 8.181, 16.833], ["Ta", 6.621, 7.322, 17.096], ["Ta", 3.856, 6.271, 17.27], ["Ta", 1.014, 5.43, 17.467], ["Ta", 6.375, 4.509, 17.601], ["Ta", 3.679, 3.53, 18.005], ["Ta", 0.964, 2.661, 18.161], ["Ta", 6.411, 1.734, 18.367], ["Ta", 3.717, 0.783, 18.639], ["Ta", -0.343, 9.722, 18.801], ["Ta", 5.076, 8.774, 19.068], ["Ta", 2.397, 7.831, 19.305], ["Ta", -0.312, 6.914, 19.534], ["Ta", 5.095, 5.981, 19.75], ["Ta", 2.37, 5.061, 19.984], ["Ta", -0.347, 4.131, 20.173], ["Ta", 5.053, 3.197, 20.427], ["Ta", 2.326, 2.262, 20.668], ["Ta", 7.745, 1.356, 20.863], ["Ta", 5.068, 0.418, 21.115], ["Ta", 1.016, 9.32, 21.33], ["Ta", 6.412, 8.394, 21.546], ["Ta", 3.719, 7.454, 21.789], ["Ta", 1.022, 6.541, 22.013], ["Ta", 6.412, 5.606, 22.234]], "upper_crystal": {"fills_the_heights_above_A": 22.358, "vectors_A": [[8.0951, 0.0, 0.0], [-1.3492, 9.8222, 0.0], [-2.6984, -0.9266, 0.227]], "atoms_A": [["Ta", 2.357, 7.83, 19.294]]}}, "notes_on_the_results": {"doubts": ["The bicrystal in which it was searched was distorted even in its grains' middles, so thicker grains may have another form."]}, "run_times": ["r²SCAN relaxation between two leads, in our DFT code (144 atoms): 26 s on one H100.", "r²SCAN transmission in our DFT code (214 atoms): 389 s on one H100.", "PBEsol transmission in our DFT code (214 atoms): 420 s on one H100.", "LAK transmission in our DFT code (214 atoms): 499 s on one H100.", "PBEsol+SOC transmission in our DFT code (214 atoms): 2,609 s on one H100."]}